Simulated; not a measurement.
{"film": "amorphous InGaZnO₄ of low density (5.53 g/cm³)", "defect": "an oxygen vacancy", "method": "Plane-wave PAW DFT in VASP 6.6.1, with the potentials In_d, Ga_d_GW, Zn, O and H, at 450 eV, in a periodic amorphous cell of about 72 metal atoms, made self-consistent at the one k-point (¼, ¼, ¼). Each run begins with a rough one in PBEsol, which in a charged cell gives a BRMIX warning, as it starts from neutral atoms. Every run is a single point at a structure that r²SCAN relaxed in our DFT code, in a cell that a learned potential had quenched. A defect's structure is a minimum from a search about one site. It needn't be the lowest there, nor its charge the stable one. The cell has one defect for about 100 O, and a uniform background cancels any charge. Its O are matched to the perfect film's by the least movement, which also names any vacant site, and a distance from the defect is from the nearest of that site and its H. The O K edge is the absorption of X-rays by one O's 1s electron, in the dipole approximation, as the mean of three polarisations. The cell is made self-consistent, without spin, with a whole 1s electron or half of one taken from that O and from the cell, in the meta-GGA r²SCAN or LAK. With that density held, the empty levels are found at four special k-points. A line's energy is its level, plus the cost in total energy of the whole hole in the same functional, plus one constant for each method, which puts crystalline ZnO's highest peak at 537.6 eV, the median of seven published spectra, which span 1.1 eV. Lines are Gaussians, 1 eV wide at half height, and there are no vibrations or excitations of a second electron. Everything is for 528 to 548 eV. The edge is where the cross-section first reaches 0.25 Mb, the mean energy is weighted by it, and a peak is a maximum that stands out by 3% of the highest. An initial-state shift is the depth of r²SCAN's 1s level with no hole, less the mean in the perfect cell. For that, the levels of the half of the atoms that lie furthest from the defect are aligned with the perfect cell's. The O is the hydroxyl's, or at a vacancy the one within 4 Å whose level the vacancy changes most, up or down. It's compared with the O at the same site of the perfect film. A film's spectrum would be the mean over all its O. The initial-state shifts aren't corrected for the charged defect's periodic images or background. In, Ga and Zn count as bonded to O within 2.65, 2.35 and 2.5 Å, and to H within 2.45, 2.2 and 2.25, and H to O within 1.3.", "film's_making": "The film is modelled by 8 cubic, periodic and stoichiometric cells of 168 atoms, with no surface and no hydrogen of their own. A learned potential cooled each from a melt, at 10 K/ps from 1,900 to 700 K, in a swollen box that it then released, which left it less dense, with wider voids. r²SCAN relaxed the cells to zero pressure, though a cube keeps a shear stress of about 1 GPa, and aged them: it put a vacancy (neutral, and +2) or a proton at each O, or a hydride beside each metal atom, relaxed, undid that and relaxed again, and kept any form that was over 0.04 eV lower with no O–O or metal–metal bond. A wider search can still find lower ones. A sputtered or ALD film isn't made so, and its structure may differ.", "known_errors": "At three sites in r²SCAN with a whole hole, a 3×3×3 mesh in place of the four k-points changed the cross-section by 1% on average, and moved the edge and peaks by at most 0.1 eV, though a faint peak can come or go. No larger cell was tried, and no second code has repeated a spectrum.", "lab_check": "Six measured peaks of crystalline β-Ga₂O₃, In₂O₃ and Mg(OH)₂ were compared with our nearest ones. On the scale that we had fixed beforehand, from the highest peaks of ZnO and MgO, r²SCAN's with a whole hole were 1.0 eV off on average, or 30% of the peaks' spacing, which misses our bar of 15%. That matched different peaks of MgO, so after seeing the spectra we set the scale here on ZnO alone. On it the miss is 0.5 eV (15%) with a whole hole in either functional, which is no fresh test. Half a hole does as well on the oxides, but gives no separate first peak in the hydroxide. The heights weren't checked, and we found no measured spectrum of a film like these or of a defect.", "series": "O K edges: oxygen vacancies in amorphous InGaZnO₄ of low density (5.53 g/cm³)", "cell": {"name": "cell 6, site 106", "atoms_with_no_defect": "In24 Ga24 Zn24 O96", "side_Å": 13.27, "film's_density_g/cm³": 5.53}, "charge": "+2", "metals_about_the_vacant_site_in_the_perfect_film": "In2GaZn", "atoms_within_4_Å_of_the_defect_or_described_below,_by_their_numbers_in_this_cell,_xyz_in_Å": "the vacant site: 0.00 0.00 0.00; O 131: 0.90 -0.70 1.50; Ga 29: -0.01 0.89 1.75; Zn 58: 1.68 -1.06 -0.19; In 9: 0.22 1.47 -1.56; O 106: 0.31 2.18 0.40; O 152: -1.75 0.50 -1.36; O 130: -1.83 0.59 1.81; In 13: -0.86 -1.47 -2.05; O 134: 0.61 -2.46 -1.02; O 98: 2.28 0.55 -1.46; In 17: -2.75 -0.39 0.26; O 103: 0.36 -0.08 -3.02; O 87: -2.32 -2.20 -0.63; O 77: 0.45 1.46 3.43; O 116: -1.37 -2.52 2.54; O 85: 3.47 -1.74 -0.34; In 5: 0.69 -2.48 2.94", "O": "atom 98", "is": "the most changed O within 4 Å", "neighbours_(and_how_many_O_each_metal_has)": "Ga at 2.00 Å (5 O), In at 2.11 Å (4 O), Zn at 2.14 Å (4 O), In at 2.26 Å (5 O)", "from_the_defect_Å": 2.76, "in_the_perfect_film": "Ga at 1.90 Å (5 O), In at 2.06 Å (5 O), In at 2.18 Å (6 O)", "moved_from_there_Å": 0.71, "initial-state_shift_in_r²SCAN_eV": 0.78, "of_which_the_change_from_the_perfect_film_eV": 1.06, "absorption_in_the_perfect_film": {"cross-section_in_Mb_at_every_0.5_eV_from_528_eV": {"r²SCAN, whole hole": "0.00 0.00 0.00 0.00 0.02 0.07 0.18 0.40 0.64 0.63 0.56 0.63 0.79 0.86 0.77 0.70 0.57 0.48 0.57 0.74 0.80 0.76 0.76 0.77 0.66 0.51 0.46 0.42 0.38 0.36 0.37 0.38 0.37 0.35 0.34 0.34 0.31 0.29 0.33 0.38 0.41", "r²SCAN, half a hole": "0.00 0.00 0.00 0.01 0.05 0.11 0.23 0.44 0.60 0.63 0.63 0.64 0.71 0.80 0.89 0.88 0.69 0.60 0.70 0.83 0.84 0.84 0.97 1.01 0.85 0.69 0.60 0.53 0.47 0.47 0.48 0.48 0.46 0.42 0.41 0.37 0.33 0.34 0.38 0.42 0.46", "LAK, whole hole": "0.00 0.00 0.00 0.00 0.02 0.08 0.22 0.47 0.62 0.55 0.52 0.62 0.77 0.85 0.79 0.70 0.56 0.49 0.58 0.72 0.74 0.71 0.73 0.72 0.60 0.47 0.44 0.41 0.37 0.35 0.37 0.38 0.37 0.35 0.35 0.35 0.32 0.31 0.34 0.39 0.42"}, "peaks_in_eV_(and_Mb)": {"r²SCAN, whole hole": "532.2 (0.66), 534.4 (0.87), 537.9 (0.80), 543.4 (0.38)", "r²SCAN, half a hole": "535.2 (0.91), 539.3 (1.02)", "LAK, whole hole": "532.0 (0.62), 534.5 (0.85), 537.8 (0.75), 543.3 (0.38)"}, "edge_eV": {"r²SCAN, whole hole": 531.2, "r²SCAN, half a hole": 531.05, "LAK, whole hole": 531.07}, "mean_energy_eV": {"r²SCAN, whole hole": 538.41, "r²SCAN, half a hole": 538.61, "LAK, whole hole": 538.42}}, "absorption_with_the_defect": {"cross-section_in_Mb_at_every_0.5_eV_from_528_eV": {"r²SCAN, whole hole": "0.00 0.00 0.00 0.00 0.00 0.02 0.08 0.28 0.65 0.82 0.78 0.80 0.86 0.88 0.83 0.78 0.77 0.79 0.68 0.59 0.66 0.72 0.64 0.55 0.45 0.36 0.35 0.40 0.44 0.46 0.43 0.38 0.36 0.34 0.33 0.34 0.34 0.33 0.35 0.38 0.38", "r²SCAN, half a hole": "0.00 0.00 0.00 0.00 0.01 0.05 0.15 0.37 0.67 0.80 0.82 0.86 0.84 0.80 0.88 0.96 1.04 0.99 0.82 0.79 0.87 0.84 0.80 0.73 0.59 0.50 0.47 0.48 0.54 0.57 0.51 0.45 0.41 0.40 0.40 0.40 0.38 0.38 0.41 0.42 0.40", "LAK, whole hole": "0.00 0.00 0.00 0.00 0.00 0.03 0.12 0.36 0.70 0.78 0.73 0.76 0.82 0.85 0.84 0.80 0.77 0.72 0.61 0.59 0.65 0.65 0.59 0.52 0.41 0.34 0.35 0.40 0.44 0.46 0.43 0.37 0.34 0.33 0.33 0.35 0.34 0.34 0.36 0.37 0.35"}, "peaks_in_eV_(and_Mb)": {"r²SCAN, whole hole": "532.5 (0.82), 534.3 (0.88), 536.3 (0.79), 538.4 (0.72), 542.4 (0.46)", "r²SCAN, half a hole": "533.7 (0.87), 536.1 (1.05), 538.1 (0.88), 542.4 (0.57)", "LAK, whole hole": "532.3 (0.78), 534.4 (0.85), 538.2 (0.66), 542.5 (0.46)"}, "edge_eV": {"r²SCAN, whole hole": 531.45, "r²SCAN, half a hole": 531.26, "LAK, whole hole": 531.33}, "mean_energy_eV": {"r²SCAN, whole hole": 538.26, "r²SCAN, half a hole": 538.38, "LAK, whole hole": 538.22}}, "change_from_the_perfect_film_eV": {"edge": {"r²SCAN, whole hole": 0.25, "r²SCAN, half a hole": 0.21, "LAK, whole hole": 0.26}, "mean energy": {"r²SCAN, whole hole": -0.15, "r²SCAN, half a hole": -0.23, "LAK, whole hole": -0.2}}, "run_times": ["r²SCAN ground state, with core levels and field gradients, in VASP, 2 runs (167 to 168 atoms): 756 to 847 s each on 16 vCPUs (AMD EPYC, Intel Xeon).", "r²SCAN single point with a core hole, and its absorption at that density, in VASP, 2 runs (167 to 168 atoms): 2,393 to 2,531 s each on 16 vCPUs (AMD EPYC, Intel Xeon).", "r²SCAN single point with half a core hole, and its absorption at that density, in VASP, 2 runs (167 to 168 atoms): 1,737 to 2,525 s each on 16 vCPUs (Intel Xeon).", "LAK single point with a core hole, and its absorption at that density, in VASP, 2 runs (167 to 168 atoms): 3,100 to 3,444 s each on 16 vCPUs (AMD EPYC).", "LAK ground state, with core levels and field gradients, in VASP, 2 runs (167 to 168 atoms): 924 to 1,113 s each on 16 vCPUs (AMD EPYC, Intel Xeon)."]}